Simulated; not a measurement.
{"formula": "BaCO3", "space_group": "R3m", "property": "band gap under pressure", "method": {"name": "r²SCAN, from cells of slightly less and more volume with the shape and atoms relaxed, at 0 K", "program": "dft", "known_error": "In our tests of r²SCAN on nine mostly stiff crystals without moments, the gap's dE/d ln V was on average 1.0 eV from the measured one and its dE/dP 7 meV per GPa, though a soft crystal's error per GPa can be many times that."}, "notes": ["The remaining notes are on the crystal's structure and ground state.", "A real form can lie above another if it is made at high pressure or temperature. DFT can also misrank two forms, as r²SCAN puts rutile above anatase, and hcp Co above bcc.", "The gap in r²SCAN is typically 20 to 30% too narrow, by our tests."], "values": {"gap_slope_with_pressure_meV_per_GPa": 117, "gap_slope_with_log_volume_eV": -4.22, "least_direct_gap_slope_with_log_volume_eV": -5.2, "hydrostatic_bulk_modulus_GPa": 36.1}, "measured": ["Measured on BaCO3 (witherite, Pnma): bulk modulus 50 GPa (diamond-anvil direct volume measurement).", "Measured on BaCO3 (Pnma): bulk modulus 50.4 GPa (high-pressure X-ray diffraction)."], "structure": {"cell": {"a": 5.359, "c": 9.034}, "sites": [["Ba", "3a", 0, 0, 0], ["C", "3a", 0, 0, 0.4413], ["O", "9b", 0.1388, 0.8612, 0.4384]], "relaxed_in": "r²SCAN", "starting_structure": "a calculated one from the Materials Project"}, "ground_state": {"method": "r²SCAN", "program": "dft", "energy_above_hull_meV_per_atom": 21, "band_gap_eV": 5.21, "magnetic_order": "none"}, "notes_on_the_results": {"notes": ["With 2% less and more volume (steps of 0.02 in ln V), and the shape and atoms relaxed, the pressure changes by +0.71 and −0.73 GPa, which is a bulk modulus of 36.1 GPa. Each 1% of volume changes a by 0.00% and c by 1.00%.", "The r²SCAN gap changes by +82 meV when squeezed and by −87 meV when stretched, so dE/d ln V is −4.22 eV and dE/dP is 117.0 meV per GPa.", "The least direct gap changes by +103 meV when squeezed and by −105 meV when stretched, so its dE/d ln V is −5.20 eV and its dE/dP is 144.2 meV per GPa.", "The remaining notes are on the crystal's structure and ground state.", "The crystal lies 21 meV per atom above another structure of this formula, a measured one (COD 9013804) in space group Pnma."]}, "run_times": {"this_property": ["r²SCAN relaxation in a fixed cell, 7 runs (5 atoms, 484 k-points): from 9 s (2 steps) to 14 s (4 steps) on 4 vCPUs (AMD EPYC), summing to 79 s.", "r²SCAN single point with band energies, 3 runs (5 atoms, 175 k-points, bands at 63 k-points): 8 to 9 s each on 4 vCPUs (AMD EPYC), summing to 25 s.", "Together these used 6.9 vCPU-minutes."]}}